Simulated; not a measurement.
{"formula": "BaMoN3", "space_group": "C2/m", "property": "Bader charges", "method": {"name": "r²SCAN, with Bader's analysis of the density", "program": "our DFT code", "known_error": "In our tests on over 100 crystals, our DFT code's and VASP's mean charges of an element differed by 0.01 e in the median, and by about 0.3 e at most, in perchlorates, where our DFT code's match a calculation with all the electrons."}, "notes": ["Sites are numbered by element in the order of the structure's list, and are given only where an element's atoms differ by 0.05 e or more.", "A Bader charge is not an oxidation state: in a salt it's usually smaller, and in an alloy it also counts how the atoms share the space.", "Our own script averages the atoms' charges, and gives any maximum of the density on a bond between two like atoms of a non-metal or metalloid to those atoms."], "values": {"mean_charges_e": {"Ba": 1.51, "Mo": 2.19, "N": -1.23}, "charges_of_unlike_sites_e": {"N1": -1.47, "N2": -1.36, "N3": -0.88}, "mean_basin_volumes_Å3": {"Ba": 25.8, "Mo": 11.6, "N": 15.5}}, "structure": {"cell": {"a": 13.652, "b": 3.895, "c": 6.54, "beta": 105.31}, "sites": [["Ba", "4i", 0.1051, 0, 0.3149], ["Mo", "4i", 0.3388, 0, 0.1214], ["N", "4i", 0.1886, 0, 0.9846], ["N", "4i", 0.3534, 0, 0.3976], ["N", "4i", 0.4705, 0, 0.0646]], "relaxed_in": "r²SCAN", "starting_structure": "a calculated one from the Alexandria database"}, "ground_state": {"method": "r²SCAN", "program": "our DFT code", "energy_above_hull_meV_per_atom": 68, "magnetic_order": "none"}, "notes_on_the_results": {"notes": ["The remaining notes are on the crystal's structure and ground state.", "At its size, the gap in r²SCAN is typically 20 to 40% too narrow, by our tests, and can be under half the real one."]}, "run_times": {"this_property": ["Our DFT code, r²SCAN single point with Bader charges (10 atoms, 240 k-points): 19 s on 4 vCPUs (AMD EPYC)."]}}